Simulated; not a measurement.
{"formula": "HgIn2S4", "space_group": "Fd-3m", "property": "lattice thermal conductivity", "of": {"temperature_K": 600}, "method": {"name": "the phonons' Boltzmann equation with three-phonon, four-phonon and isotope scattering, and wave-like tunnelling between branches, on forces from r²SCAN", "program": "The DFT code, phono3py 4.13 and FourPhonon 1.3, with our own scripts for the force constants", "known_error": "In our tests near 300 K, some in PBEsol, crystals that were too anharmonic for this method or had imaginary modes came out at 0.3 to 4 times the measured value."}, "notes": ["Wavevectors q are in the reciprocal axes of the conventional cell.", "The values leave out spin–orbit coupling."], "caution": "Some of these results are doubtful; see the notes after them.", "values": {"conductivity_W_per_m_K": null}, "structure": {"origin_choice": 2, "cell": {"a": 10.943}, "sites": [["Hg", "8a", 0.125, 0.125, 0.125], ["In", "16d", 0.5, 0.5, 0.5], ["S", "32e", 0.2601, 0.2601, 0.2601]], "relaxed_in": "r²SCAN", "starting_structure": "a measured one from the Crystallography Open Database"}, "ground_state": {"method": "r²SCAN", "program": "dft", "energy_above_hull_meV_per_atom": 0, "magnetic_order": "none"}, "notes_on_the_results": {"notes": ["The conductivity isn't settled, since at 600 K the calculated widths of its phonons are on average 8.7% of their frequencies, and we trust this perturbation theory only up to 8%. The fitted force constants give no imaginary phonon.", "The solution itself came to 0.89 W/(m K), as a mean over directions. That and the figures below may be far off, and count as no values. In our tests, crystals that were too anharmonic mostly came out at 0.4 to 0.9 times their measured conductivities, but CuI at 4 times. The force constants were fitted to the forces in 44 randomly displaced supercells, with Born charges found by perturbation theory with r²SCAN.", "The heat capacity is 1.74 MJ/(m³ K). In displacements as large as classical thermal motion's, the cubic forces are 28% of the harmonic ones. The strongest bonds set that figure, which says little of a loosely held atom. Over all the modes, most of which carry little heat, the phonons' widths are on average 8.7% of their frequencies. Four-phonon collisions make 22% of the scattering of those that carry the heat.", "Half of the heat is carried by phonons below 43 cm⁻¹, and nine tenths below 159, in a spectrum that reaches 351 and whose widest gap runs from 321 to 341. Half is carried by free paths of over 4.2 nm, in modes that hold 1.6% of the heat capacity. Half is carried by phonons that are faster than 1.9 km/s, and half by those that live longer than 2.0 ps. These medians follow whichever modes still carry the heat, so more scattering can raise them.", "By frequency, in steps of 25 cm⁻¹ from zero, the shares of the heat are 27, 24, 11, 13, 11, 5, 2, 2, 2 and 4%, with 2% above 250. By branch, counted from the lowest at each wavevector, the first 6 carry 19, 16, 15, 1, 0 and 1%, and the other 36 together 49%.", "These are the 8 modes with the largest shares of the heat on this mesh of 729 wavevectors, each with its number of equivalent wavevectors, its frequency, speed and lifetime, and their joint share: branch 3 at q = (1/9, 1/9, 1/9), ×8, 27 cm⁻¹, 4.2 km/s, 11 ps, 7.8%; branch 1 at q = (1/9, 1/9, 1/9), ×8, 10 cm⁻¹, 1.6 km/s, 32 ps, 3.7%; branch 2 at q = (1/9, 1/9, 1/9), ×8, 10 cm⁻¹, 1.6 km/s, 32 ps, 3.7%; branch 1 at q = (2/9, 0, 0), ×6, 16 cm⁻¹, 2.2 km/s, 24 ps, 3.5%; branch 2 at q = (2/9, 0, 0), ×6, 16 cm⁻¹, 2.2 km/s, 24 ps, 3.5%; branch 1 at q = (1/3, 1/9, 1/9), ×24, 21 cm⁻¹, 2.1 km/s, 8.8 ps, 3.4%; branch 3 at q = (2/9, 0, 0), ×6, 26 cm⁻¹, 3.6 km/s, 8.9 ps, 3.4%; branch 2 at q = (2/9, 2/9, 0), ×12, 23 cm⁻¹, 2.0 km/s, 13 ps, 2.5%. The modes nearest Γ also stand for the longer waves that the mesh misses, so their shares, and those of the lowest frequencies, depend on the mesh. The four-phonon rates are sampled at random, so the lifetime and share of a mode that is scattered mostly that way can be far off.", "It would be 21% higher without four-phonon scattering, the same with one isotope of each element, and 1% higher by relaxation times. Tunnelling between modes gives 34% of it, or 0.31 W/(m K), which is left out of the shares of the heat above. Our own correction for the longest sound waves, which phono3py's mesh samples poorly, gives 8% of the conductivity. In grains of 100 nm, whose walls scatter every phonon, it is 0.81 W/(m K), or 91% as much. That includes 0.30 W/(m K) of tunnelling, which was calculated again with the walls' scattering added to the modes' widths. Of the heat in those grains, tunnelling aside, half is carried below 63 cm⁻¹ and nine tenths below 184, and the lowest three branches carry 43%. Tunnelling isn't calculated again for the mean values without four-phonon scattering and with one isotope of each element, but is held at 0.31 W/(m K).", "By the fitted force constants, the lowest optical mode at Γ is 46 cm⁻¹, with 49% of its kinetic energy on Hg, 36% on In and 15% on S; and the lowest mode of the waves that double the cell, at L, is 30 cm⁻¹, moving the atoms mostly across the wavevector, with 52% of its kinetic energy on Hg, 35% on In and 13% on S. Under 40 cm⁻¹ the fit can be off by tens of cm⁻¹, and can hide a weak instability. A mode can be low because its atoms are heavy, so these shares needn't show which atom is held most loosely.", "At 600 K its phonons are strongly damped. Heat then also shifts their frequencies, which is left out, and can change the value by a third or more.", "A separate calculation of its harmonic spectrum, by frozen waves, found no imaginary mode at its own wavevectors.", "The remaining notes are on the crystal's structure and ground state.", "Learned potentials relaxed some other structures of this formula and put them higher, and DFT didn't calculate them, so one may still be lower.", "Without spin–orbit coupling, a narrow gap in r²SCAN of a compound of Sb, Te, Hg or Tl can be too wide as well as too narrow."]}, "run_times": {"this_property": ["Drawing of randomly displaced supercells: 1 s on 4 vCPUs (AMD EPYC).", "r²SCAN single point, 17 runs: from 12 s (70 atoms, 6 k-points) to 44 s (70 atoms, 12 k-points) on 16 vCPUs, summing to 5.9 min.", "r²SCAN single point, 29 runs: from 19 s (42 atoms, 9 k-points) to 1.9 min (56 atoms, 12 k-points) on 4 vCPUs, summing to 25 min.", "r²SCAN single point, 2 runs (70 atoms, 2×2×2 k-mesh): 3 s each on one H100 GPU.", "r²SCAN DFPT permittivity and Born charges with their ground state (14 atoms, 4×4×4 k-mesh, 7×7×7 k-mesh for the density and further k-points of its own for the field's response): 56 s on 16 vCPUs (Intel Xeon).", "phono3py and FourPhonon, phonon Boltzmann transport with three-phonon scattering and randomly sampled four-phonon processes, after a fit of force constants to given forces (14 atoms, 729 three-phonon q-points): 99 s on 16 vCPUs (AMD EPYC).", "Together these used 3.9 vCPU-hours and 6 s of an H100."]}}